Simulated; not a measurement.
{"formula": "Cd3BeS4", "space_group": "I-42m", "property": "barrier to an ion's migration", "of": {"ion": "Be", "charge": 2, "mechanism": "vacancy", "path": "the easiest"}, "method": {"name": "HSE06 in a supercell, on paths from nudged elastic bands in the learned potential PET-MAD", "program": "The DFT code, with UPET 0.3.1 and ASE 3.30 for the paths", "known_error": "In our tests on 21 barriers of charged defects in insulators, nearly all of them vacancies, HSE06 missed the measured one by 0.16 eV on average and was too low in 17, where r²SCAN missed by 0.13 eV."}, "notes": ["The barrier is the least energy, above the lowest form of one isolated vacancy, at which the hops that were found join into an endless path. The energy to make the vacancy, its binding to other defects, and zero-point motion are left out.", "The potential's own figures and the size corrections come from structures that the learned potential PET-MAD relaxed and DFT didn't. The potential was trained on r²SCAN, and has no notion of charge.", "Each energy has its own size correction, for the strain between the defect and its periodic copies, which the potential finds in a cell of 320 atoms. By a sum over point charges, the charge's interaction with its copies makes the barrier too high by about 1.9 eV divided by the static permittivity, which wasn't calculated.", "HSE06 samples the supercell's whole zone with one special k-point.", "The search follows a limited number of forms and hops, and can miss a lower path.", "Fixed settings of the search for hops, unless a run says otherwise: BFGS relaxes the defect's forms to 0.015 eV/Å or for 150 steps, whichever comes first. Each hop is first relaxed halfway along, in up to 5 of the roomiest ways past the atoms in between. Only hops that may bear on a barrier, and a few more, get a band, by one of those ways. Another way gets one only if its middle lies below that band's top, so a lower way can be missed. A band starts with 5 to 9 images between its ends, and has springs of 1 eV/Å² and the improved tangent. FIRE moves it to 0.3 eV/Å or for 25 steps, and then, with its top image climbing and looser limits for the others, to 0.04 eV/Å or for 80 steps. A band that passes a resting place is split there. A top image that hasn't settled is then moved on its own, by BFGS. A hop is given up if its ends relax to other places, if over 0.12 eV/Å is left on its top image, or if an atom jumps over 2.2 Å between images. In a larger cell BFGS relaxes each form and saddle to 0.01 eV/Å or for 110 steps, with a saddle kept from moving along its unstable mode, or along its band if none is found. It counts as lost there if its fastest atom's distance to one of its 4 nearest neighbours changes by over 0.3 Å. Any band still running 120 minutes into the search is stopped, and so is any relaxation at 180 minutes.", "Fixed settings of the denser bands in PET-MAD: up to 12 hops that still have no saddle, and may decide the easiest path or the barrier that was asked for, get such bands from two starts, and keep the lower. Those have 7 to 35 images between their ends, whatever number the run has set, and springs of 5 eV/Å². FIRE moves them whole for up to 250 steps, and only then do their top images climb, by BFGS. They are given up 220 minutes into the search, and in this potential the search's other two limits on time are 180 minutes longer than usual.", "Fixed settings of DFT's correction of a hop: it takes up to 10 quasi-Newton steps, which start from the potential's force constants and move no atom over 0.2 Å. They end once the next is predicted to change the energy by under 0.02 eV, or 0.06 after the last that is allowed, and that change is added. A saddle whose first forces reach 0.15 eV/Å (rms) is also tested by a step off it, if any step is left. HSE06 takes its own such steps after the semilocal functional's, from that one's geometry and force constants wherever it has settled the cell.", "The remaining notes are on the crystal's structure and ground state.", "The gap in r²SCAN is typically 20 to 30% too narrow, by our tests."], "caution": "Some of these results are doubtful; see the notes after them.", "values": {"barrier_by_its_own_sites_alone_eV": 1.85, "path_crosses_the_crystal": "in the ab plane", "hops_calculated_in_DFT": [{"between": "two Be sites", "length_Å": 5.63, "direction": "along a", "saddle_above_the_lowest_form_eV": 1.85}], "neighbours_of_the_moving_ion": {"at_the_limiting_saddle": "3 S at 2.04 to 2.30 Å, 1 more S at 2.81 Å and 2 Cd at 2.98 Å", "nearest_other_atom_there": "Cd at 3.65 Å", "nearest_S_there_had_they_not_moved": "1.92 to 2.97 Å", "nearest_S_when_it_is_on_its_lattice_site": "4 at 2.14 Å"}, "size_correction_in_the_barrier_eV": -0.26, "by_the_learned_potential_alone": {"barrier_by_its_own_sites_alone_eV": 1.88, "energies_along_the_limiting_hop_without_size_correction_eV": [0.0, 0.13, 0.65, 1.98, 2.06, 2.0, 2.07, 2.14, 1.43, 0.34, 0.0], "limiting_hop_bows_by_Å": 0.7}}, "structure": {"cell": {"a": 5.634, "c": 11.119}, "sites": [["Cd", "2a", 0, 0, 0], ["Cd", "4d", 0, 0.5, 0.25], ["Be", "2b", 0, 0, 0.5], ["S", "8i", 0.2186, 0.2186, 0.3887]], "relaxed_in": "r²SCAN", "starting_structure": "a calculated one from the Alexandria database"}, "ground_state": {"method": "r²SCAN", "program": "dft", "energy_above_hull_meV_per_atom": 32, "magnetic_order": "none"}, "notes_on_the_results": {"notes": ["Only hops between Be's own sites were tried, and the limiting one is 5.63 Å long, while Cd, which has the same charge, lies 3.96 Å from them. A path by way of its sites may be lower, so this needn't be Be's real barrier. In three zinc-blende alloys, an ion's barrier by such long hops was 1.7 to 2.3 times that by short ones, at a composition where it had most of the sites.", "The supercell has 64 atoms and repeats every 11.3 Å, with the crystal's lattice held. The vacancy is made by removing Be²⁺, against a uniform background charge, so no polaron goes with it. The lattice is r²SCAN's, and HSE06's own could give another barrier. The potential has no notion of charge, so its own energies may be those of another charge.", "For the vacancy, DFT's energy is that of a structure which the potential relaxed and DFT didn't, since DFT's forces on it were already small.", "In the potential, and before any correction for the cell's size, the limiting hop has a resting place on the way, 0.15 eV below the saddle.", "For comparison, r²SCAN by the DFT code puts the limiting saddle 1.79 eV above the same form of the vacancy, with the same correction for the cell's size, where HSE06 has 1.85. r²SCAN's forces were already small for the vacancy, which it left as the potential had relaxed it.", "On the vacancy as the potential had relaxed it, HSE06 found forces of 0.06 eV/Å (rms), for which the change from relaxing, under 0.02 eV, was only estimated. On the saddle as r²SCAN had relaxed it, HSE06 found forces of 0.03 eV/Å (rms), for which the change from relaxing, under 0.02 eV, was only estimated.", "Of 3 candidate hops, the potential has a finished band for each. With no correction for the cell's size, it has the limiting hop's top at 2.14 eV. The lowest hops that this calculation left to the potential are one of 7.97 Å along ⟨110⟩, with its top at 3.67 eV; one of 6.84 Å along ⟨111⟩, at 3.77 eV.", "The limiting hop has another hump, at 2.06 eV in the potential, which DFT didn't calculate, so the barrier may be higher.", "HSE06's barrier was sought only for the easiest path. In the semilocal functional, the easiest path takes 1.79 eV by Be's own sites alone, and joining hops into one network in all three directions takes 3.61 eV, by a calculation that rests partly on structures which only the potential relaxed. The 3.61 eV is by Be's own sites alone, and a path by way of Cd's may be lower.", "In the supercell the potential has 2.14 eV for the saddle that limits its own easiest path, and on the same structures, with no atom moved, a second potential, PET-OMat, has 2.06 eV."]}, "run_times": {"this_property": ["HSE06 single point, 3 runs: from 8 s (8 atoms, 32 k-points) to 2.0 min (63 atoms, 1 k-point, charged cell) on 16 vCPUs, summing to 3.2 min.", "r²SCAN single point (8 atoms, 32 k-points): 3 s on 4 vCPUs (AMD EPYC).", "The learned potential PET-MAD, relaxations and nudged elastic bands for a vacancy's hops, then single points of the smaller cell in PET-OMat (63 atoms, at least 3 paths, minima and saddles relaxed again with 319 atoms): 19 min on 16 vCPUs (AMD EPYC).", "The learned potential PET-MAD, finite-difference Hessian to precondition DFT's steps, 2 runs (63 atoms): 40 to 52 s each on 4 vCPUs.", "r²SCAN single point, 3 runs (63 atoms, 1 k-point, charged cell): 17 to 34 s each on 4 vCPUs, summing to 68 s.", "Together these used 6.2 vCPU-hours."]}}